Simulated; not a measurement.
{"formula": "BaYAgTe2Se", "space_group": "Cmcm", "property": "phonon spectrum", "method": {"name": "harmonic phonons by finite displacements in r²SCAN+rVV10", "program": "The DFT code for the forces and phonopy 4.13 for the interpolation, with our own scripts for the force constants and sums", "known_error": "In our tests of r²SCAN on insulators without moments, the highest optical frequency at Γ, without any longitudinal shift, was typically 1.3% from the measured one (91 crystals) and the entropy at 298 K 1.2% (62), with nine in ten within about 6 and 4%, but one soft polar mode was 30% too low."}, "notes": ["The force constants are from frozen waves at 6 distinct wavevectors, on a superlattice that is at least 8 Å across.", "The LO–TO splitting is from Born charges and ε∞ found by perturbation theory with r²SCAN.", "The optical frequencies at Γ are without the shift of the longitudinal modes.", "On a superlattice under 10 Å across the displacements may be off by 5% or more, since it has few of the long waves on which they rest.", "The sums over the modes are given whether or not the crystal survives to each temperature, and leave out anharmonicity and thermal expansion.", "An instability between the calculated wavevectors could be missed, as could a weak one to a uniform strain.", "The Debye temperature is that of a Debye spectrum with the same mean frequency, and can lie far from the usual one, which rests on the sound waves.", "The dispersion's lines are in the reciprocal axes of the conventional cell, and run from Γ up to the wave that doubles the primitive cell. A point with * is interpolated, which is least sure for the lowest branches, and can make a real mode imaginary. At ζ = 0 the longitudinal modes have their shift for that direction. On a superlattice under 10 Å across, a low mode with * can be off by half or more, as one was in our test of HfVGe.", "Wavevectors q are in the reciprocal axes of the conventional cell. After ≡ comes the shortest equivalent one.", "The values leave out spin–orbit coupling.", "The remaining notes are on the crystal's structure and ground state.", "r²SCAN+rVV10 puts Cu's and Ag's filled d levels too high, so such a compound's gap is typically 0.6 to 1.1 eV too narrow, and can close.", "With spin–orbit coupling a gap in r²SCAN+rVV10 is usually too narrow, so it needn't be nearer the real one than the gap without."], "structure": {"cell": {"a": 4.451, "b": 14.774, "c": 10.949}, "sites": [["Ag", "4c", 0, 0.4733, 0.25], ["Ba", "4c", 0, 0.7381, 0.25], ["Y", "4a", 0, 0, 0], ["Te", "8f", 0, 0.3583, 0.0508], ["Se", "4c", 0, 0.0732, 0.25]], "relaxed_in": "r²SCAN+rVV10", "starting_structure": "a calculated one from the Open Quantum Materials Database"}, "values": {"has_imaginary_modes": false, "highest_frequency_cm-1": 192, "optical_frequencies_at_gamma_cm-1": [46, 50, 50, 53, 57, 60, 65, 70, 73, 74, 79, 84, 88, 90, 92, 99, 105, 116, 120, 125, 125, 127, 139, 139, 142, 143, 149, 153, 159, 161, 161, 163, 171], "highest_longitudinal_frequency_at_gamma_cm-1": 192, "frequencies_at_zone_boundary_cm-1": {"q = (0, 0, 1/2)": [29, 29, 30, 30, 51, 51, 53, 53, 61, 61, 72, 72, 81, 81, 90, 90, 94, 94, 96, 96, 112, 112, 126, 126, 140, 140, 141, 141, 148, 148, 160, 160, 165, 165, 176, 176], "q = (1, 0, 0) ≡ (0, 1, 0)": [39, 41, 43, 43, 45, 45, 48, 53, 56, 61, 68, 73, 75, 77, 85, 87, 88, 91, 95, 109, 120, 125, 125, 127, 127, 136, 136, 141, 143, 149, 153, 156, 159, 161, 172, 192], "q = (1, 0, 1/2) ≡ (0, 1, 1/2)": [41, 41, 42, 42, 49, 49, 50, 50, 61, 61, 73, 73, 80, 80, 84, 84, 92, 92, 99, 99, 112, 112, 126, 126, 135, 135, 140, 140, 145, 145, 160, 160, 161, 161, 182, 182], "q = (1/2, 1/2, 0)": [49, 49, 53, 55, 58, 62, 67, 69, 70, 72, 75, 76, 78, 83, 86, 91, 94, 103, 105, 107, 112, 127, 128, 131, 132, 136, 137, 139, 141, 145, 150, 157, 159, 162, 169, 178], "q = (1/2, 1/2, 1/2)": [51, 51, 55, 55, 59, 59, 68, 68, 73, 73, 79, 79, 80, 80, 90, 90, 96, 96, 106, 106, 112, 112, 130, 130, 135, 135, 139, 139, 147, 147, 152, 152, 160, 160, 174, 174]}, "dispersion_cm-1": {"(ζ, 0, 0)": {"ζ = 0": [0, 0, 0, 46, 50, 50, 53, 57, 60, 65, 70, 73, 74, 80, 84, 88, 90, 92, 99, 105, 116, 120, 125, 125, 139, 139, 142, 143, 149, 149, 153, 159, 161, 163, 171, 189], "ζ = 1/2*": [49, 52, 52, 53, 58, 62, 67, 67, 69, 75, 75, 76, 77, 83, 86, 90, 94, 104, 105, 107, 112, 127, 129, 131, 132, 136, 136, 139, 141, 145, 150, 157, 159, 162, 169, 178], "ζ = 1": [39, 41, 43, 43, 45, 45, 48, 53, 56, 61, 68, 73, 75, 77, 85, 87, 88, 91, 95, 109, 120, 125, 125, 127, 127, 136, 136, 141, 143, 149, 153, 156, 159, 161, 172, 192]}, "(0, ζ, 0)": {"ζ = 0": [0, 0, 0, 46, 50, 50, 53, 57, 60, 65, 70, 73, 74, 79, 84, 90, 92, 99, 105, 105, 116, 122, 125, 125, 127, 139, 141, 142, 143, 149, 153, 159, 161, 161, 163, 192], "ζ = 1/2*": [22, 25, 35, 44, 49, 50, 53, 53, 58, 61, 67, 68, 78, 79, 82, 90, 93, 97, 99, 107, 117, 124, 125, 126, 127, 137, 139, 141, 143, 151, 151, 159, 159, 161, 168, 192], "ζ = 1": [39, 41, 43, 43, 45, 45, 48, 53, 56, 61, 68, 73, 75, 77, 85, 87, 88, 91, 95, 109, 120, 125, 125, 127, 127, 136, 136, 141, 143, 149, 153, 156, 159, 161, 172, 192]}, "(0, 0, ζ)": {"ζ = 0": [0, 0, 0, 46, 50, 51, 53, 57, 60, 65, 70, 73, 74, 79, 84, 88, 92, 93, 99, 105, 116, 120, 125, 127, 139, 139, 142, 142, 149, 153, 159, 161, 161, 161, 171, 182], "ζ = 1/4*": [15, 15, 28, 40, 43, 52, 53, 60, 60, 67, 67, 75, 77, 78, 84, 88, 93, 93, 98, 104, 115, 115, 125, 127, 140, 140, 142, 142, 149, 150, 160, 161, 162, 167, 170, 180], "ζ = 1/2": [29, 29, 30, 30, 51, 51, 53, 53, 61, 61, 72, 72, 81, 81, 90, 90, 94, 94, 96, 96, 112, 112, 126, 126, 140, 140, 141, 141, 148, 148, 160, 160, 165, 165, 176, 176]}}, "density_of_states": {"bin_width_cm-1": 10, "percent_of_modes": [0, 0, 1, 2, 5, 11, 7, 10, 7, 8, 6, 3, 6, 7, 11, 8, 4, 3, 1, 0]}, "mean_frequency_cm-1": 104, "mean_frequency_by_element_cm-1": {"Ag": 85, "Ba": 80, "Y": 124, "Te": 100, "Se": 135}, "debye_temperature_of_the_mean_frequency_K": 199, "widest_gap_cm-1": 0, "zero_point_energy_meV_per_atom": 19.3, "vibrational_free_energy_meV_per_atom": {"50 K": 18, "100 K": 11, "200 K": -18, "298 K": -59, "600 K": -229, "1000 K": -514}, "vibrational_entropy_J_per_K_mol_atoms": {"50 K": 7.8, "100 K": 19.6, "200 K": 35.1, "298 K": 44.7, "600 K": 61.9, "1000 K": 74.6}, "isochoric_heat_capacity_J_per_K_mol_atoms": {"50 K": 13.0, "100 K": 20.5, "200 K": 23.7, "298 K": 24.4, "600 K": 24.8, "1000 K": 24.9}, "isochoric_specific_heat_at_298_K_J_per_g_K": 0.219, "mean_on_site_force_constant_N_per_m": {"Ag": 57, "Ba": 56, "Y": 89, "Te": 84, "Se": 92}, "rms_displacement_along_one_axis_at_298_K_Å": {"Ag": 0.13, "Ba": 0.109, "Y": 0.097, "Te": 0.099, "Se": 0.1}, "rms_displacement_along_one_axis_at_0_K_Å": {"Ag": 0.048, "Ba": 0.041, "Y": 0.042, "Te": 0.039, "Se": 0.043}, "rms_displacement_by_axis_at_298_K_Å": {"Ag": {"a": 0.138, "b": 0.129, "c": 0.123}, "Ba": {"a": 0.1, "b": 0.113, "c": 0.112}, "Y": {"a": 0.092, "b": 0.101, "c": 0.099}, "Te": {"a": 0.1, "b": 0.098, "c": 0.1}, "Se": {"a": 0.097, "b": 0.108, "c": 0.095}}}, "ground_state": {"method": "r²SCAN+rVV10", "program": "dft", "energy_above_hull_meV_per_atom": 8, "magnetic_order": "none"}, "notes_on_the_results": {"notes": ["The zone's boundary is listed only where a wave doubles the cell. The softest mode there has 37% of its kinetic energy on Te, 20% on Ba, 20% on Ag, 12% on Y and 11% on Se, and moves the atoms mostly along a. Ag moves furthest.", "The spectrum has no gap wider than 6 cm⁻¹."]}, "run_times": {"this_property": ["r²SCAN+rVV10 single point (12 atoms, 96 k-points): 18 s on 4 vCPUs (AMD EPYC).", "r²SCAN+rVV10 single point, 55 runs: from 12 s (12 atoms, 96 k-points) to 54 s (24 atoms, 48 k-points) on 16 vCPUs (AMD EPYC), summing to 31 min.", "r²SCAN DFPT permittivity and Born charges with their ground state (12 atoms, 40 k-points, 180-point k-mesh for the density and further k-points of its own for the field's response): 87 s on 16 vCPUs (AMD EPYC).", "phonopy, phonon spectrum and thermal properties from given force constants (12 atoms): 3 s on 4 vCPUs (AMD EPYC).", "phonopy, phonon density of states from given force constants (12 atoms): 2 s on 4 vCPUs (AMD EPYC).", "phonopy, phonon dispersion from given force constants (12 atoms): 1 s on 4 vCPUs (AMD EPYC).", "Together these used 8.6 vCPU-hours."]}}